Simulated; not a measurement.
{"material": "amorphous Si₇₄Y₁₅Ca₁₁ oxynitride with 48% N", "nominal_atomic_percent": {"Ca": 4.46, "N": 28.52, "O": 30.89, "Si": 30.04, "Y": 6.09}, "how_its_cells_were_made": "The learned potential PET-MAD-S 1.6 cooled 6 melts of about 99 atoms (starting temperature 3500 to 4000 K) at 77 to 88 K/ps, with its pressure corrected to DFT's, to 45% of their starting temperature, and then to 300 K in a few ps. VASP, in r²SCAN+rVV10 without spin, then relaxed each glass's atoms and volume at 0 K. Springs kept the hot anions from pairing. So fast a quench leaves more disorder than a real glass has, and the composition may really crystallise or unmix.", "cell": "Number 1 of 6. One cell's values scatter about the glass's.", "atoms_in_the_cell": {"Ca": 4, "N": 28, "O": 31, "Si": 30, "Y": 6}, "structure": {"method": "A learned potential's quench, last relaxed in r²SCAN+rVV10 by our DFT code.", "cubic_cell_side_angstrom": 10.973, "positions_angstrom": {"Ca": [[0.72, 0.28, 3.27], [4.04, 1.47, 7.93], [10.01, 6.79, 5.51], [8.87, 2.8, 4.92]], "N": [[3.0, 3.74, 1.04], [2.55, 7.28, 8.29], [0.37, 8.36, 9.66], [10.27, 1.35, 1.15], [5.71, 3.49, 1.25], [4.25, 2.63, 3.48], [3.17, 8.2, 10.8], [8.62, 10.7, 2.94], [1.72, 3.2, 4.69], [1.76, 1.96, 10.13], [3.9, 1.36, 0.8], [10.86, 6.4, 7.78], [0.22, 3.98, 0.97], [8.46, 3.57, 0.99], [2.06, 5.06, 6.68], [1.42, 7.69, 5.81], [1.56, 5.93, 10.61], [0.58, 6.49, 3.49], [4.43, 3.2, 9.64], [9.12, 9.94, 0.16], [4.49, 5.74, 10.86], [3.96, 5.41, 4.44], [9.68, 8.73, 7.05], [5.91, 8.22, 0.47], [1.28, 2.27, 7.26], [0.1, 3.94, 9.06], [7.22, 2.29, 3.23], [7.34, 0.9, 1.07]], "O": [[1.18, 10.62, 0.55], [5.4, 0.18, 6.45], [10.36, 7.76, 1.16], [2.4, 10.83, 7.57], [7.08, 9.38, 7.69], [0.5, 0.34, 5.43], [10.64, 1.13, 9.39], [2.9, 6.09, 2.05], [7.77, 9.44, 5.17], [6.89, 4.78, 10.1], [7.64, 6.19, 1.26], [2.88, 10.66, 3.11], [5.45, 6.49, 2.65], [5.3, 10.5, 9.02], [7.66, 7.13, 6.34], [8.65, 4.71, 7.96], [3.07, 1.12, 5.53], [4.61, 8.74, 6.86], [10.55, 4.17, 6.31], [0.87, 8.9, 3.2], [9.59, 5.56, 10.51], [7.16, 8.33, 2.83], [8.94, 7.97, 9.59], [3.27, 7.95, 3.75], [5.85, 10.73, 3.36], [9.46, 8.11, 3.66], [4.13, 3.43, 6.08], [7.22, 4.31, 5.42], [5.24, 7.51, 8.99], [4.57, 6.03, 6.98], [10.21, 3.16, 3.2]], "Si": [[4.67, 7.44, 10.57], [0.16, 4.87, 10.55], [3.28, 2.58, 4.81], [1.62, 0.69, 6.49], [1.17, 3.64, 6.21], [4.21, 2.66, 1.83], [0.49, 0.92, 10.84], [10.03, 8.6, 10.76], [10.22, 4.8, 7.87], [1.63, 7.74, 4.2], [8.18, 5.05, 0.18], [8.95, 0.21, 1.25], [1.89, 7.54, 9.89], [6.56, 7.33, 1.72], [2.96, 5.39, 0.54], [7.08, 0.62, 2.85], [4.15, 7.45, 7.78], [0.69, 2.35, 8.86], [5.54, 9.99, 7.51], [7.17, 2.59, 1.5], [8.23, 9.19, 3.64], [8.11, 8.68, 6.59], [3.92, 6.53, 3.25], [5.36, 4.25, 10.61], [3.24, 2.53, 10.7], [10.75, 7.75, 2.7], [10.2, 7.93, 8.39], [1.5, 6.65, 7.09], [10.0, 3.03, 1.59], [3.62, 5.02, 6.02]], "Y": [[5.91, 4.19, 3.75], [4.22, 10.28, 4.67], [7.12, 9.56, 10.05], [6.85, 5.38, 7.22], [3.25, 10.23, 1.07], [1.3, 4.43, 2.86]]}}, "density": {"method": "The volume that VASP's r²SCAN+rVV10 gave after the learned potential's quench.", "known_error": "It was 4% from the measured density (root mean square) in 45 oxide glasses and dense films.", "g_per_cm3": 3.05}, "thermal_conductivity": {"method": "Calculated by the harmonic theory of Allen and Feldman, in r²SCAN+rVV10 without spin, by our plane-wave PAW DFT code. That relaxed the cell's atoms again at its volume, to 0.003 eV/Å, and found its force constants by perturbation theory, at 500 eV and Γ. They were interpolated to 4×4×4 wavevectors, with the long-ranged forces of the Born charges. A mode's diffusivity sums its couplings to the others by the heat flux, and we gave that sum's delta function a Gaussian's standard deviation of 1.5 meV, which is four spacings of the lower half of the modes. The modes have Bose–Einstein statistics, and the structure is frozen at every temperature. Anharmonicity, the long free paths of sound waves, any electrons' heat and a film's interfaces are left out.", "known_error": "It usually reads low, and it failed its check on films. For about 55 bulk oxide glasses at room temperature, it gave a median 0.8 of the measured value, and 0.65 to 1.1 for eight in ten. About a quarter of those were measured as diffusivities, which we multiplied by our own heat capacities. For 19 oxide and nitride films the median was 0.8 too, but that range was 0.5 to 1.6, and it predicted the changes between one laboratory's films no better than assuming none. In–Zn and In–Ga–Zn oxides read 0.45 to 0.75, and no oxide of Hf or Zr could be checked. Other temperatures are nearly unchecked, and the cold values can be much lower still, as Si₃N₄'s was at 100 K.", "at_300_k_w_per_m_k": 0.821, "along_x_y_and_z_at_300_k_w_per_m_k": [0.907, 0.665, 0.891], "by_temperature_w_per_m_k": {"100 K": 0.377, "150 K": 0.542, "200 K": 0.663, "250 K": 0.753, "300 K": 0.821, "400 K": 0.914, "500 K": 0.971, "600 K": 1.01}}, "dielectric_response": {"method": "Perturbation theory in r²SCAN+rVV10 by our DFT code, on a shifted 2×2×2 mesh, with the ions' part from the harmonic modes at Γ. One soft mode can dominate that part in a cell.", "known_error": "These weren't themselves checked against measurements. In 356 oxide cells both constants were a median 2% above those of a method in VASP, whose static constant erred by about 25% against measured oxides. That one was 1.6 to 1.8 times too high for five of nine films with much La or Zr, and only 0.4 to 0.6 of the four highest measured constants, those of Nb₂O₅, SrTa₂O₆, LaLuO₃ and a bismuth borate.", "electronic_dielectric_constant": 3.23, "static_dielectric_constant": 8.56, "mean_born_charges_e": {"Ca": 2.38, "N": -2.29, "O": -1.94, "Si": 3.1, "Y": 3.61}}, "run_times": ["r²SCAN+rVV10 relaxation, perturbation theory with a field and Allen–Feldman sums in our DFT code (99 atoms): 482 s on 16 vCPUs (AMD EPYC)."]}